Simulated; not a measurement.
{"formula": "Na4TlCu3F12", "space_group": "Im-3", "property": "plasma frequency and Fermi velocity", "method": {"name": "r²SCAN+U (U = 3 eV on Cu)", "program": "The DFT code and BoltzTraP2 26.3.1", "known_error": "In our tests on 28 metals, its plasma frequencies missed the measured ones by 13% in the median and were mostly too high, most of all in the magnets Fe and FeSn, at 1.7 and 2.6 times the measured."}, "notes": ["BoltzTraP2 interpolated the bands from 119 irreducible k-points. The sums over the Fermi surface are at 300 K, without spin–orbit coupling. The plasma frequency is Drude's, unscreened. All electrons are taken to have one mean free path λ, which isn't calculated. Correlations that make electrons heavier are left out.", "These figures depend on the U, and this method can leave a real Mott insulator metallic.", "These are the figures of the magnetic order that is given, and can change much with that order.", "The remaining notes are on the crystal's structure and ground state.", "r²SCAN+U can choose the wrong magnetic order, or give one to a crystal that really has none."], "caution": "Some of these results are doubtful; see the notes after them.", "values": {"plasma_frequency_eV": 0.18, "rms_fermi_velocity_1e5_m_per_s": 0.12, "resistivity_times_mean_free_path_1e-16_ohm_m2": 183, "spin_polarisation_of_current_percent": 100}, "structure": {"cell": {"a": 8.075}, "sites": [["Na", "8c", 0.25, 0.25, 0.25], ["Tl", "2a", 0, 0, 0], ["Cu", "6b", 0, 0.5, 0.5], ["F", "24g", 0, 0.1595, 0.3363]], "relaxed_in": "r²SCAN+U (U = 3 eV on Cu)", "starting_structure": "a calculated one from the Alexandria database"}, "ground_state": {"method": "r²SCAN+U", "program": "dft", "energy_above_hull_meV_per_atom": 101, "magnetic_order": "ferromagnetic", "kind_of_order_is_decided_in_this_method": false}, "notes_on_the_results": {"notes": ["The mean plasma frequency is 0.18 eV for the majority spin and 0.00 eV for the minority spin, which add in squares. In these sums the two spins have 1.24 and 0.00 states per eV and atom. With one relaxation time, the current's spin polarisation is 100%, in favour of the majority spin.", "A plasma frequency under 0.2 eV may be mostly the k-mesh's noise.", "The remaining notes are on the crystal's structure and ground state.", "The magnetic order is undecided, since the lowest states are too close to rank with confidence.", "The ground state's Fermi level lies less than 0.1 eV below a gap of about 2.7 eV, with 1 hole between them for every 20 atoms. A functional without exact exchange, or a high symmetry, can spread out a carrier that the real crystal traps.", "The crystal comes out as a metal with its U, which suits insulators: a U favours moments, and an order of charges or orbitals that would open a gap can be missed."]}, "run_times": {"this_property": ["r²SCAN+U single point with band energies, 5 runs (20 atoms, 432 k-points, spin-polarised): from 22 s (bands at 23 k-points) to 94 s (bands at 320 k-points) on 16 vCPUs (Intel Xeon), summing to 4.7 min.", "BoltzTraP2, band interpolation and Boltzmann transport, 3 runs (20 atoms, 5 bands): from 3 s (23 irreducible k-points) to 3 s (119 irreducible k-points) on 4 vCPUs (Intel Xeon), summing to 9 s.", "Together these used 76 vCPU-minutes."]}}